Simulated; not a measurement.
{"formula": "FeNi2Rh5", "space_group": "I4/mmm", "property": "relaxed structure and formation energy", "method": {"name": "r²SCAN", "program": "dft", "known_error": "On magnetic metals in our tests, it missed measured formation enthalpies by 0.08 eV per atom and volumes by 2% on average. Its competing phases and elements may have used any of our builds. Put on one zero, their energies agreed within 0.13 meV per atom in nine of ten, but about one magnetic run in fifty ended in another state."}, "notes": ["A learned potential took the relaxation's first steps, and DFT finished it. No distortion of lower symmetry was looked for, except any that an order of spins or orbitals brings, so the crystal may be unstable against one.", "The hull is built from a list of measured and predicted phases of these elements, in the same method. Most of those were relaxed by a learned potential and then loosely by DFT, which in a few left the potential's cell as it was.", "In our tests the cohesive energies of 22 transition metals missed by 0.4 eV per atom on average, and a compound carries its elements' errors in proportion.", "The states at the Fermi level are averaged over about 0.1 eV.", "A label such as Rh1 counts that element's sites, in the structure's order.", "The formation energy is relative to ferromagnetic bcc Fe, ferromagnetic fcc Ni and fcc Rh.", "Our list of phases has no other structure of this formula, so none was compared.", "r²SCAN puts the magnetic metals Cr, Fe and Co too low in energy beside many of their compounds, so one that has been made can seem unstable, most of all where that element is among its competing phases. In our tests, the formation energies of CoSb, Co₂P, Zr₂Co, HfCo₂, FeGe, FeSi and Cr₃Si lay about 0.1 to 0.2 eV per atom above measured ones, but those of Pt's alloys with Cr or Fe (CrPt₃, FePt, FePt₃ and Fe₃Pt) lay about as far below.", "r²SCAN can give a metal moments that are too large, or that the real one lacks, and can choose the wrong order."], "values": {"formation_energy_eV_per_atom": -0.025, "energy_above_hull_meV_per_atom": 43, "cohesive_energy_eV_per_atom": 5.17, "band_gap_eV": 0.0, "states_at_fermi_level_per_eV_per_atom": 0.95, "unenhanced_sommerfeld_coefficient_mJ_per_K2_per_mol_of_atoms": 2.23, "density_g_per_cm3": 11.05, "volume_Å3_per_atom": 12.92, "magnetic_order": "ferromagnetic", "kind_of_order_is_decided_in_this_method": true, "net_moment_μB_per_formula_unit": 7.1, "dimensions_of_bonding": 3, "is_polar": false, "nearest_neighbours_Å": {"Ni–Rh": 2.58, "Fe–Rh": 2.65}, "neighbours": {"Fe": "12 Rh (4 at 2.65 and 8 at 2.67 Å) [cuboctahedron]", "Ni": "8 Rh (4 at 2.58 and 4 at 2.59 Å) and 4 Ni at 2.65 Å [cuboctahedron]", "Rh1": "4 Fe at 2.65 Å and 8 Rh at 2.67 Å [cuboctahedron]", "Rh2": "4 Ni (2 at 2.58 and 2 at 2.59 Å), 6 Rh (4 at 2.65 and 2 at 2.67 Å) and 2 Fe at 2.67 Å [cuboctahedron]"}, "shortest_distances_of_other_pairs_Å": {"Fe–Ni": 3.69, "Fe–Fe": 3.75}, "lowest_mixture_of_other_formulas": [{"formula": "FeNi2Rh", "space_group": "P4/mmm", "share_of_atoms": 0.5, "formation_energy_eV_per_atom": -0.135, "structure_is_from": "Alexandria"}, {"formula": "Rh", "share_of_atoms": 0.5}], "energy_above_that_mixture_meV_per_atom": 43}, "structure": {"cell": {"a": 3.747, "c": 14.722}, "sites": [["Fe", "2a", 0, 0, 0], ["Ni", "4e", 0, 0, 0.2507], ["Rh", "2b", 0, 0, 0.5], ["Rh", "8g", 0, 0.5, 0.129]], "relaxed_in": "r²SCAN", "before_relaxation": {"source": "a calculated one from the Alexandria database", "space_group": "I4/mmm", "cell": {"a": 3.786, "c": 14.832}, "sites": [["Fe", "2a", 0, 0, 0], ["Ni", "4e", 0, 0, 0.2507], ["Rh", "2b", 0, 0, 0.5], ["Rh", "8g", 0, 0.5, 0.1285]]}}, "run_times": {"relaxation_and_ground_state": ["The learned potential PET-OMat, first guess at the structure, which DFT may not use (8 atoms): 11 s on 4 vCPUs (AMD EPYC).", "r²SCAN single point, 8 runs: from 8 s (8 atoms, 400 k-points, light settings) to 27 s (8 atoms, 1,125 k-points, spin-polarised) on 4 vCPUs (AMD EPYC), summing to 2.0 min.", "r²SCAN single point, 5 runs (spin-polarised): from 12 s (16 atoms, 200 k-points, light settings) to 65 s (32 atoms, 242 k-points) on 16 vCPUs (AMD EPYC), summing to 3.2 min.", "r²SCAN relaxation, 5 runs (spin-polarised): from 11 s (8 atoms, 400 k-points, 6 steps) to 68 s (32 atoms, 242 k-points, 4 steps) on 16 vCPUs (AMD EPYC), summing to 3.1 min.", "r²SCAN single point with band energies (8 atoms, 1,125 k-points, bands at 184 k-points, spin-polarised): 20 s on 16 vCPUs (AMD EPYC).", "Together these used 1.9 vCPU-hours."]}}